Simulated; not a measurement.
{"formula": "BaCa3Ir", "space_group": "P6_3/mmc", "property": "Mössbauer parameters", "of": {"nucleus": "193Ir"}, "method": {"name": "r²SCAN", "program": "dft", "known_error": "These runs use the DFT code's usual PAW data, as the ground state did."}, "notes": ["The hyperfine field rests on the calculated magnetic order, leaves out its orbital and dipolar parts, which can be as large, and isn't given as a value. It has hardly been tested at this nucleus, and may be several times off.", "Spin–orbit coupling is left out, which can move the gradients at and beside Ir. In our tests it moved some heavy elements' by next to nothing, and Bi's in Bi₂Se₃ by over half.", "The gradients are those of the magnetic state, whose order, uneven filling of the orbitals or slight distortion can give a site a gradient or an asymmetry that the structure's symmetry forbids.", "The remaining notes are on the crystal's structure and ground state.", "r²SCAN can give a metal moments that are too large, or that the real one lacks, and can choose the wrong order."], "values": {"sites": {"Ir": {"isomer_shift_mm_per_s": 1.55, "quadrupole_splitting_mm_per_s": -3.22, "Vzz_1e21_V_per_m2": -20.9, "asymmetry": 0, "Vzz_axis": "along c", "contact_hyperfine_field_T": null}}}, "structure": {"cell": {"a": 8.315, "c": 6.395}, "sites": [["Ba", "2c", "1/3", "2/3", 0.25], ["Ca", "6h", 0.8415, 0.683, 0.25], ["Ir", "2a", 0, 0, 0]], "relaxed_in": "r²SCAN", "starting_structure": "a calculated one from the Alexandria database"}, "ground_state": {"method": "r²SCAN", "program": "dft", "energy_above_hull_meV_per_atom": null, "magnetic_order": "ferromagnetic"}, "notes_on_the_results": {"notes": ["The parameters are for atoms at rest. Velocities are for the γ ray of 73 keV. The splitting has the sign of eQVzz, for the ground level's tabulated quadrupole moment Q of +751 mb (Stone, IAEA, INDC(NDS)-0833, 2021).", "At Ir the calculation gives a contact hyperfine field of +70.3 T, counted as positive along the crystal's net spin moment.", "The isomer shift is against Ir metal, from the density at the nucleus by a straight line that is fitted to the measured shifts of 7 sites. So few sites make the known error itself unsure, and five of them are complex ions, which we calculated in salts of our own choice.", "The remaining notes are on the crystal's structure and ground state.", "We don't give the energy above the hull, which is in doubt."]}, "run_times": {"this_property": ["r²SCAN single point with electric field gradients (10 atoms, 1,300 k-points, spin-polarised): 82 s on 16 vCPUs (Intel Xeon).", "r²SCAN single point with electric field gradients on a coarser k-mesh as a check (10 atoms, 640 k-points, spin-polarised): 3.8 min on 4 vCPUs (Intel Xeon).", "Together these used 37 vCPU-minutes."]}}